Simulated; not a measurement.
{"formula": "Be3Mn4Ge3O12Se", "space_group": "P-43n", "property": "effective masses", "method": {"name": "r²SCAN+U without spin–orbit coupling or phonons, as the bare bands' conductivity masses, averaged over each edge's carriers at 300 K", "program": "The DFT code and BoltzTraP2 26.3.1"}, "notes": ["The distance to the next band is the least at one k-point, among the states within 0.1 eV of the edge.", "The masses are averaged over magnetic domains.", "The moments are held in their order, which a real crystal may have lost at 300 K. Another order, even of nearly the same energy, can halve or double a heavy mass.", "These masses can depend strongly on the U, and with the same U two codes differed by a quarter in one of our tests. Real carriers in such a crystal may hop as small polarons, which are left out.", "The remaining notes are on the crystal's structure and ground state.", "In our tests on oxides, the gap in r²SCAN with a U missed measured ones by 0.5 eV on average, and was about as often too wide as too narrow.", "r²SCAN+U can choose the wrong magnetic order, or give one to a crystal that really has none."], "caution": "Some of these results are doubtful; see the notes after them.", "structure": {"cell": {"a": 8.516}, "sites": [["Be", "6c", 0.25, 0.5, 0], ["Mn", "8e", 0.1738, 0.1738, 0.1738], ["Ge", "6d", 0.25, 0, 0.5], ["O", "24i", 0.0882, 0.3533, 0.6361], ["Se", "2a", 0, 0, 0]], "relaxed_in": "r²SCAN+U (U = 1.7 eV on Mn)", "starting_structure": "a calculated one from the Materials Project"}, "values": {"electron_mass_mₑ": 0.41, "electron_density_of_states_mass_mₑ": 0.4, "effective_density_of_conduction_states_at_300_K_per_cm3": 6.4e+18, "conduction_bottom_at": "Γ", "distance_to_the_next_conduction_band_of_its_spin_eV": 1.64, "hole_mass_mₑ": 10, "hole_density_of_states_mass_mₑ": 13, "effective_density_of_valence_states_at_300_K_per_cm3": 1.1e+21, "valence_top_at": "R", "distance_to_the_next_valence_band_of_its_spin_eV": 0.0}, "ground_state": {"method": "r²SCAN+U", "program": "dft", "energy_above_hull_meV_per_atom": 0, "magnetic_order": "antiferromagnetic"}, "notes_on_the_results": {"notes": ["Two bands of one spin meet at the valence top, to within 5 meV."], "on_the_method": {"known_error": "We have no test on magnets or on bands as narrow as its holes', whose masses depend strongly on the functional and the U, and whose real carriers often hop as small polarons."}}, "run_times": {"this_property": ["r²SCAN+U single point with band energies, 7 runs (46 atoms, 54 k-points, spin-polarised): from 46 s (bands at 21 k-points) to 7.0 min (bands at 160 k-points) on 16 vCPUs, summing to 32 min.", "BoltzTraP2, band interpolation and Boltzmann transport (46 atoms, 14 bands, 228 irreducible k-points): 3 s on 4 vCPUs (Intel Xeon).", "Together these used 8.5 vCPU-hours."]}}